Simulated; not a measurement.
{"formula": "La2MnTiO6", "space_group": "P2_1/c", "property": "relaxed structure and formation energy", "method": {"name": "r²SCAN+U (U = 1.7 eV on Mn and 1.4 eV on Ti)", "program": "dft", "known_error": "On oxides and halides with a U in our tests, it missed measured formation enthalpies by 0.03 eV per atom and volumes by 1% on average. Its competing phases and elements may have used any of our builds. Put on one zero, their energies agreed within 0.13 meV per atom in nine of ten, but about one magnetic run in fifty ended in another state."}, "notes": ["A learned potential took the relaxation's first steps, and DFT finished it. No distortion of lower symmetry was looked for, except any that an order of spins or orbitals brings, so the crystal may be unstable against one.", "The hull is built from a list of measured and predicted phases of these elements, in the same method. Most of those were relaxed by a learned potential and then loosely by DFT, which in a few left the potential's cell as it was.", "The energies of the metals with a U, and of O₂, F₂ and Cl₂, each have a shift that is fitted to measured formation enthalpies.", "A label such as O1 counts that element's sites, in the structure's order.", "The formation energy is relative to double hcp La, Mn's fitted energy, Ti's fitted energy and O₂'s fitted energy.", "Our list of phases has no other structure of this formula, so none was compared.", "The relaxed crystal is itself among the listed phases, one from the Materials Project.", "Its gap is called direct or indirect in the zone of the magnetic cell, which is twice as large as the crystal's primitive cell and folds its bands.", "In our tests on oxides of divalent Mn or Ni, the gap in r²SCAN with a U was mostly too narrow, by up to 1.8 eV.", "r²SCAN+U can choose the wrong magnetic order, or give one to a crystal that really has none."], "values": {"formation_energy_eV_per_atom": -3.393, "energy_above_hull_meV_per_atom": 0, "band_gap_eV": 2.23, "gap_is_direct": true, "least_direct_gap_eV": 2.23, "density_g_per_cm3": 6.19, "volume_Å3_per_atom": 12.79, "magnetic_order": "antiferromagnetic", "kind_of_order_is_decided_in_this_method": true, "net_moment_μB_per_formula_unit": 0.0, "dimensions_of_bonding": 3, "is_polar": false, "nearest_neighbours_Å": {"Ti–O": 1.96, "Mn–O": 2.15, "La–O": 2.39}, "neighbours": {"La": "8 O at 2.39 to 2.83 Å [2 more O at 3.28 to 3.33 Å]", "Mn": "6 O (2 at 2.15 and 4 at 2.17 Å) [MnO₆ octahedron]", "Ti": "6 O (2 at 1.96, 2 at 1.97 and 2 at 1.98 Å) [TiO₆ octahedron]", "O1": "1 Ti at 1.97 Å, 1 Mn at 2.15 Å and 2 La at 2.39 and 2.51 Å", "O2": "1 Ti at 1.96 Å, 1 Mn at 2.17 Å and 3 La (1 at 2.42, 1 at 2.69 and 1 at 2.81 Å)", "O3": "1 Ti at 1.98 Å, 1 Mn at 2.17 Å and 3 La (1 at 2.42, 1 at 2.67 and 1 at 2.83 Å)"}, "shortest_distances_of_other_pairs_Å": {"La–Mn": 3.28, "La–Ti": 3.28, "La–La": 3.93, "Mn–Ti": 3.99}, "lowest_mixture_of_other_formulas": [{"formula": "La2TiO5", "space_group": "Pnma", "share_of_atoms": 0.8, "formation_energy_eV_per_atom": -3.719, "structure_is_from": "the Materials Project"}, {"formula": "MnO", "space_group": "Fm-3m", "share_of_atoms": 0.2, "formation_energy_eV_per_atom": -1.97, "structure_is_from": "the Materials Project"}], "energy_above_that_mixture_meV_per_atom": -24}, "structure": {"cell": {"a": 5.606, "b": 5.723, "c": 9.736, "beta": 125.04}, "sites": [["La", "4e", 0.259, 0.0447, 0.7492], ["Mn", "2a", 0, 0, 0], ["Ti", "2d", 0.5, 0, 0.5], ["O", "4e", 0.1718, 0.0281, 0.2621], ["O", "4e", 0.2644, 0.6944, 0.0457], ["O", "4e", 0.3576, 0.2181, 0.0502]], "relaxed_in": "r²SCAN+U (U = 1.7 eV on Mn and 1.4 eV on Ti)", "before_relaxation": {"source": "a calculated one from the Materials Project", "space_group": "P2_1/c", "cell": {"a": 5.637, "b": 5.763, "c": 9.796, "beta": 124.97}, "sites": [["La", "4e", 0.2605, 0.0465, 0.7495], ["Mn", "2a", 0, 0, 0], ["Ti", "2d", 0.5, 0, 0.5], ["O", "4e", 0.1669, 0.0303, 0.2629], ["O", "4e", 0.2676, 0.6935, 0.0492], ["O", "4e", 0.3623, 0.2169, 0.053]]}}, "notes_on_the_results": {"notes": ["Through its 8 O, La shares faces with 1 Mn and 1 Ti, edges with 4 La, 2 Mn and 2 Ti, and corners with 6 La, 1 Mn and 1 Ti. Through its 6 O, Mn shares faces with 2 La, edges with 4 La, and corners with 2 La and 6 Ti. Through its 6 O, Ti shares faces with 2 La, edges with 4 La, and corners with 2 La and 6 Mn.", "Occupations of the d shells' natural orbitals, out of 1 for each spin, with U = 1.7 eV on Mn and 1.4 eV on Ti: Mn, majority 0.99 × 3, 0.98 × 2 and minority 0.10 × 2, 0.04, 0.03 × 2; Ti, 0.30 × 2, 0.17 × 2, 0.16 in both spins."]}, "run_times": {"relaxation_and_ground_state": ["The learned potential PET-OMat, first guess at the structure, which DFT may not use (20 atoms): 11 s on 4 vCPUs (Intel Xeon).", "r²SCAN+U single point, 4 runs (20 atoms, spin-polarised): from 16 s to 34 s (both of those: 36 k-points, light settings) on 4 vCPUs (AMD EPYC), summing to 90 s.", "r²SCAN+U single point, 10 runs (spin-polarised): from 9 s (20 atoms, 36 k-points, light settings) to 48 s (40 atoms, 80 k-points) on 16 vCPUs (AMD EPYC), summing to 3.2 min.", "r²SCAN+U relaxation (20 atoms, 36 k-points, spin-polarised, 5 steps): 15 s on 16 vCPUs (AMD EPYC).", "r²SCAN+U single point with band energies, 2 runs (40 atoms, 80 k-points, spin-polarised): 60 s (bands at 20 k-points) and 93 s (bands at 72 k-points) on 16 vCPUs (AMD EPYC).", "Together these used 1.7 vCPU-hours."]}}